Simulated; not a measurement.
{"formula": "Mg4NiPt15", "space_group": "P4/mmm", "property": "electric field gradients and quadrupole couplings", "method": {"name": "r²SCAN", "program": "our DFT code", "known_error": "In our tests on 74 crystals, none a known magnet or with a U, 83 quadrupole couplings lay typically 10% from the measured ones, but small ones can be far off, and in four salts with nearly degenerate d orbitals Fe's Mössbauer splittings were mostly 1.6 to 3 times too large."}, "notes": ["The gradients are for atoms at rest. Vzz is the tensor's principal value of largest size. A coupling is the size of eQVzz/h, for the isotope's tabulated quadrupole moment Q (Stone, IAEA, INDC(NDS)-0833, 2021). A site's number counts its element's sites in the structure's order. The gradients are calculated with harder PAW data than usual, which can change the gradients at elements other than Pt by about a tenth.", "Spin–orbit coupling is left out, which can move the gradients at and beside Pt. In our tests it moved some heavy elements' by next to nothing, and Bi's in Bi₂Se₃ by over half.", "The gradients are those of the magnetic state, whose order, uneven filling of the orbitals or slight distortion can give a site a gradient or an asymmetry that the structure's symmetry forbids. Where it makes a site's atoms differ, the largest is given. An NQR line leaves out the hyperfine field of that order, which would split it.", "The remaining notes are on the crystal's structure and ground state.", "r²SCAN can give a metal moments that are too large, or that the real one lacks, and can choose the wrong order."], "caution": "Some of these results are doubtful; see the notes after them.", "values": {"sites": {"Mg1": {"Vzz_1e21_V_per_m2": -0.03}, "Mg2": {"Vzz_1e21_V_per_m2": 0.01}, "Ni": {"Vzz_1e21_V_per_m2": null}}}, "structure": {"cell": {"a": 3.911, "c": 19.579}, "sites": [["Mg", "2g", 0, 0, 0.1982], ["Mg", "2g", 0, 0, 0.3995], ["Ni", "1a", 0, 0, 0], ["Pt", "1c", 0.5, 0.5, 0], ["Pt", "2e", 0, 0.5, 0.5], ["Pt", "2h", 0.5, 0.5, 0.1974], ["Pt", "2h", 0.5, 0.5, 0.399], ["Pt", "4i", 0, 0.5, 0.0964], ["Pt", "4i", 0, 0.5, 0.2986]], "relaxed_in": "r²SCAN", "starting_structure": "a guess, made by putting other elements into another crystal's structure, and relaxing or resizing it with learned potentials"}, "ground_state": {"method": "r²SCAN", "program": "our DFT code", "energy_above_hull_meV_per_atom": 4, "magnetic_order": "antiferromagnetic"}, "notes_on_the_results": {"notes": ["In 10²¹ V/m², Vzz comes out as +2.35 (asymmetry 0.00) at Ni. That isn't given as a value, since it changes much with the k-points.", "At Pt2, a coarser mesh of k-points changes the gradient by 6%.", "At Pt5, a coarser mesh of k-points changes the gradient by 8%.", "At Pt6, a coarser mesh of k-points changes the gradient by 6%.", "By Löwdin's projections, Pt3's d orbitals hold 9.11 electrons, and dxy + dx²−y² − (dxz + dyz)/2 − dz² is +0.14, with z along the axis of Vzz; Pt4's d orbitals hold 9.09 electrons, and dxy + dx²−y² − (dxz + dyz)/2 − dz² is +0.14, with z along the axis of Vzz; Pt6's d orbitals hold 9.09 electrons, and dxy + dx²−y² − (dxz + dyz)/2 − dz² is +0.14, with z along the axis of Vzz. These counts move charge from anions to cations, so they compare only between sites with like neighbours, and to about 0.03 electron. A positive imbalance makes Vzz more positive, but uneven p orbitals, which aren't counted, often outweigh it.", "The gradient at Pt1, Pt2, Pt3, Pt4, Pt5 and Pt6 is what is left of large parts that cancel. In our repeats of gradients over 0.3 × 10²¹ V/m² that passed our other checks, our DFT code's and VASP's sizes differed by over a quarter at 3 of 36 sites of Pd and 12 of 55 of Pt.", "At Mg1 and Mg2, a coarser mesh of k-points may change the gradient by up to a quarter, or by 0.04 × 10²¹ V/m² where it is small.", "At Mg1 the asymmetry comes out as 0.00, and 25Mg's coupling and highest NQR line as 0.135 and 0.041 MHz. Only Vzz is given as a value, and it shows only that the gradient is near zero, since in a metal so small a one may be mostly the k-mesh's noise.", "At Mg2 the asymmetry comes out as 0.00, and 25Mg's coupling and highest NQR line as 0.072 and 0.022 MHz. Only Vzz is given as a value, and it shows only that the gradient is near zero, since in a metal so small a one may be mostly the k-mesh's noise."]}, "run_times": {"this_property": ["Our DFT code, r²SCAN single point with electric field gradients, 2 runs (40 atoms, spin-polarised, 800 eV cutoff): 3.7 min (128 k-points) and 6.2 min (200 k-points) on 16 vCPUs (Intel Xeon).", "Our DFT code, r²SCAN single point (40 atoms, 200 k-points, spin-polarised): 5.9 min on 16 vCPUs (Intel Xeon).", "Together these used 4.2 vCPU-hours."]}}